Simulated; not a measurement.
{"formula": "FeCo7Ir2", "space_group": "P-1", "property": "relaxed structure and formation energy", "method": {"name": "r²SCAN", "program": "dft", "known_error": "On magnetic metals in our tests, it missed measured formation enthalpies by 0.08 eV per atom and volumes by 2% on average. Its competing phases and elements may have used any of our builds. Put on one zero, their energies agreed within 0.13 meV per atom in nine of ten, but about one magnetic run in fifty ended in another state."}, "notes": ["A learned potential took the relaxation's first steps, and DFT finished it. No distortion of lower symmetry was looked for, except any that an order of spins or orbitals brings, so the crystal may be unstable against one.", "The values with spin–orbit coupling rest on a further run, with no atom moved and the spins started along c. All the others leave it out.", "The hull is built from a list of measured and predicted phases of these elements, in the same method. Most of those were relaxed by a learned potential and then loosely by DFT, which in a few left the potential's cell as it was.", "In our tests the cohesive energies of 22 transition metals missed by 0.4 eV per atom on average, and a compound carries its elements' errors in proportion.", "The states at the Fermi level are averaged over about 0.1 eV.", "A label such as Co1 counts that element's sites, in the structure's order.", "The formation energy is relative to ferromagnetic bcc Fe, ferromagnetic fcc Co (lower in r²SCAN than its usual form) and fcc Ir.", "Our list of phases has no other structure of this formula, so none was compared.", "r²SCAN puts the magnetic metals Cr, Fe and Co too low in energy beside many of their compounds, so one that has been made can seem unstable, most of all where that element is among its competing phases. In our tests, the formation energies of CoSb, Co₂P, Zr₂Co, HfCo₂, FeGe, FeSi and Cr₃Si lay about 0.1 to 0.2 eV per atom above measured ones, but those of Pt's alloys with Cr or Fe (CrPt₃, FePt, FePt₃ and Fe₃Pt) lay about as far below.", "r²SCAN can give a metal moments that are too large, or that the real one lacks, and can choose the wrong order."], "values": {"formation_energy_eV_per_atom": 0.004, "energy_above_hull_meV_per_atom": 52, "cohesive_energy_eV_per_atom": 5.2, "band_gap_eV": 0.0, "states_at_fermi_level_per_eV_per_atom": 0.66, "unenhanced_sommerfeld_coefficient_mJ_per_K2_per_mol_of_atoms": 1.55, "density_g_per_cm3": 11.93, "volume_Å3_per_atom": 11.87, "magnetic_order": "ferromagnetic", "kind_of_order_is_decided_in_this_method": true, "net_moment_μB_per_formula_unit": 17.56, "formation_energy_with_spin_orbit_eV_per_atom": 0.002, "band_gap_with_spin_orbit_eV": 0.0, "states_at_fermi_level_with_spin_orbit_per_eV_per_atom": 0.68, "dimensions_of_bonding": 3, "is_polar": false, "nearest_neighbours_Å": {"Co–Co": 2.49, "Co–Ir": 2.53, "Fe–Co": 2.54}, "neighbours": {"Fe": "10 Co (2 at 2.54, 4 at 2.57 and 4 at 2.58 Å) and 2 Ir at 2.56 Å [cuboctahedron]", "Co1": "8 Co (2 at 2.53 and 6 at 2.55 Å) and 4 Ir at 2.58 Å [cuboctahedron]", "Co2": "8 Co at 2.49 to 2.62 Å, 3 Ir (1 at 2.56, 1 at 2.58 and 1 at 2.61 Å) and 1 Fe at 2.58 Å [cuboctahedron]", "Co3": "3 Ir (1 at 2.53 and 2 at 2.55 Å), 7 Co at 2.54 to 2.61 Å and 2 Fe at 2.57 Å [cuboctahedron]", "Co4": "8 Co at 2.51 to 2.62 Å, 2 Ir at 2.54 and 2.59 Å and 2 Fe at 2.54 and 2.58 Å [cuboctahedron]", "Ir": "10 Co at 2.53 to 2.61 Å, 1 Fe at 2.56 Å and 1 Ir at 2.63 Å [cuboctahedron]"}, "lowest_mixture_of_other_formulas": [{"formula": "Co", "share_of_atoms": 0.605}, {"formula": "FeIr7", "space_group": "Fm-3m", "share_of_atoms": 0.229, "formation_energy_eV_per_atom": -0.071, "structure_is_from": "Alexandria"}, {"formula": "Fe3Co4", "space_group": "I4/mmm", "share_of_atoms": 0.167, "formation_energy_eV_per_atom": -0.189, "structure_is_from": "Alexandria"}], "energy_above_that_mixture_meV_per_atom": 52}, "structure": {"cell": {"a": 4.43, "b": 4.429, "c": 6.787, "alpha": 70.94, "beta": 71.06, "gamma": 80.34}, "sites": [["Fe", "1a", 0, 0, 0], ["Co", "1h", 0.5, 0.5, 0.5], ["Co", "2i", 0.2086, 0.9974, 0.5988], ["Co", "2i", 0.3053, 0.4989, 0.8982], ["Co", "2i", 0.405, 0.9999, 0.2004], ["Ir", "2i", 0.102, 0.4967, 0.2957]], "relaxed_in": "r²SCAN", "before_relaxation": {"source": "a calculated one from the Alexandria database", "space_group": "P-1", "cell": {"a": 4.426, "b": 4.433, "c": 6.789, "alpha": 71.05, "beta": 71.14, "gamma": 80.26}, "sites": [["Fe", "1a", 0, 0, 0], ["Co", "1h", 0.5, 0.5, 0.5], ["Co", "2i", 0.21, 0.9955, 0.5996], ["Co", "2i", 0.3046, 0.499, 0.8992], ["Co", "2i", 0.4079, 0.9998, 0.1991], ["Ir", "2i", 0.1024, 0.4966, 0.2957]]}}, "run_times": {"relaxation_and_ground_state": ["The learned potential PET-OMat, first guess at the structure, which DFT may not use (10 atoms): 9 s on 4 vCPUs (Intel Xeon).", "r²SCAN single point (10 atoms, 84 k-points, spin-polarised): 21 s on 4 vCPUs (AMD EPYC).", "r²SCAN single point, 51 runs: from 9 s (10 atoms, 300 k-points, light settings) to 95 s (20 atoms, 440 k-points, spin-polarised) on 16 vCPUs, summing to 24 min.", "r²SCAN relaxation, 5 runs (spin-polarised): from 34 s (10 atoms, 400 k-points, 6 steps) to 3.9 min (20 atoms, 180 k-points, 17 steps) on 16 vCPUs, summing to 7.7 min.", "r²SCAN single point with band energies, 3 runs (10 atoms, 847 k-points, spin-polarised): from 44 s (bands at 315 k-points) to 70 s (bands at 316 k-points) on 16 vCPUs (AMD EPYC), summing to 3.0 min.", "r²SCAN single point with density of states (10 atoms, 196 k-points, 1,568-point k-mesh for the density of states, spin-polarised): 32 s on 16 vCPUs (AMD EPYC).", "r²SCAN+SOC single point with density of states (10 atoms, 196 k-points, 1,568-point k-mesh for the density of states): 3.0 min on 16 vCPUs (Intel Xeon).", "Together these used 10 vCPU-hours."]}}